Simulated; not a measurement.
{"formula": "Na3AgO2", "space_group": "Ibam", "property": "refractive index and optical absorption", "method": {"name": "r²SCAN by independent particles, moved to HSE06's gap, without excitons, local fields, phonons or spin–orbit coupling", "program": "dft", "known_error": "In our tests on 54 crystals with direct gaps over 1.2 eV, it missed the refractive index measured below the gap by 3% on average, while Abbe numbers were about a quarter too high, and absorption near the edge was often only half the measured."}, "notes": ["The onsets share the error of HSE06's gap. In our tests on 80 compounds of Cu or Ag, HSE06 missed the measured gap by 0.35 eV on average, and was usually too narrow.", "The remaining notes are on the crystal's structure and ground state.", "r²SCAN puts Cu's and Ag's filled d levels too high, so such a compound's gap is typically 0.8 to 1.5 eV too narrow, and can close."], "caution": "The crystal's structure or ground state is in some doubt; see the notes after the results.", "structure": {"cell": {"a": 5.432, "b": 10.843, "c": 5.882}, "sites": [["Na", "4a", 0, 0, 0.25], ["Na", "8g", 0, 0.2604, 0.25], ["Ag", "4d", 0.5, 0, 0], ["O", "8j", 0.2258, 0.1353, 0]], "relaxed_in": "r²SCAN", "starting_structure": "a measured one from the Crystallography Open Database"}, "values": {"refractive_index_at_long_wavelengths": 1.92, "electronic_permittivity": 3.7, "refractive_index_at_589_nm": 2.01, "refractive_index_at_589_nm_by_polarisation": {"along a": 2.01, "along b": 1.99, "along c": 2.04}, "birefringence_at_long_wavelengths": 0.032, "birefringence_at_589_nm": 0.045, "abbe_number": null, "onset_of_direct_absorption_at_1_per_μm_eV": 3.2, "onset_above_band_gap_eV": 0.93, "onset_of_direct_absorption_at_10_per_μm_eV": 4.03, "direct_absorption_at_589_nm_per_μm": 0, "efficiency_of_an_ideal_solar_cell_0.5_μm_thick_by_direct_absorption_percent": 4.4}, "ground_state": {"method": "r²SCAN", "program": "dft", "energy_above_hull_meV_per_atom": 0, "magnetic_order": "none"}, "notes_on_the_results": {"notes": ["Every transition is moved up by 0.78 eV, which makes the least direct gap 2.48 eV, as in HSE06. The band gap in HSE06 is 2.28 eV, and without phonons nothing is absorbed between the two.", "The transition across r²SCAN's least direct gap, at Γ, is forbidden or nearly so: its Kane energy 2|p|²/m is under 0.01 eV. The first transition at that point whose mean Kane energy is 1 eV or more lies 1.46 eV higher.", "Direct absorption that is under 1 per μm, but can still matter in a thick piece, begins at the least direct gap of 2.48 eV.", "Some polarisation reaches 1 per μm at 2.82 eV, and at 3.47 eV all of them do, a spread of 0.65 eV. By axis, it is first reached at 2.82 eV along a, 3.23 eV along b and 3.47 eV along c.", "Up to 9 eV, the mean ε₂, smoothed, has a peak of 7.9 at 5.2 eV.", "The mean index rises by 0.0823 from 656 to 486 nm, for an Abbe number of 12.3, which doesn't count, since the crystal absorbs at or near those wavelengths.", "Sunlight (AM1.5G) offers 9.3 mA/cm² above the band gap of 2.28 eV, of which a film 500 nm thick on a mirror, with no reflection at its front, absorbs 2.5 by direct transitions. With only the radiative loss of a perfect absorber with that gap, a film's efficiency would be 4.4%.", "The remaining notes are on the crystal's structure and ground state.", "Learned potentials relaxed some other structures of this formula and put them higher, and DFT didn't calculate them, so one may still be lower."]}, "run_times": {"this_property": ["HSE06 single point with band energies (12 atoms, 75 k-points, bands at 2 k-points): 22 s on 16 vCPUs (AMD EPYC).", "r²SCAN single point with independent-particle optics, 2 runs (12 atoms, 96 k-points): 11 s (1 k-point for the optics, 18 empty bands) and 2.0 min (38 empty bands) on 4 vCPUs.", "Together these used 15 vCPU-minutes."]}}